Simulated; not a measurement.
{"formula": "RbSbS2", "space_group": "P-1", "property": "orbital make-up of the electronic states", "method": {"name": "r²SCAN+rVV10, with Löwdin's projections of the states", "program": "our DFT code", "known_error": "In our tests on 61 crystals, our DFT code and VASP agreed within 0.05 eV on a centre and 1 point on a share nine times in ten, but another choice of orbitals often changes a share by 10 to 60% of itself, and typically moves a centre by 0.1 eV, or by 0.3 for an early metal's d and 0.7 for a metal's p."}, "notes": ["Our DFT code projects the states on free atoms' orbitals, made orthogonal by Löwdin's method, and our own script averages over energy, so counts and shares are approximate.", "A shell's centre is the mean energy of the middle 80% of its filled states, over all its element's atoms, and its marks are the means around their 10% and 90% points. Its count includes its share of the bonds, so a formally empty shell has one too.", "Energies are from the valence-band top, and states are counted down to −17 eV. A shell may have gaps between its marks, so its centre is a mean and needn't be a level. Weight in a distant band can pull a mark far out, and the centre too.", "The shares of the highest filled and the lowest empty state are means over any states that are degenerate with them. Those within 0.3 eV can differ, since a flatter band nearby can outweigh that state.", "The rest of the states lies in shells that aren't named, such as most elements' outer s, or in no orbital, as between the atoms. Most metals' empty p shells aren't projected on, so their neighbours' counts and shares take in part of that weight.", "These states are calculated without spin–orbit coupling, which would split Rb 4p and Sb 5p.", "The remaining notes are on the crystal's structure and ground state.", "A measured crystal that otherwise matches it is reported with a distortion to a lower symmetry, which the calculated one lacks.", "The gap in r²SCAN+rVV10 is typically 20 to 30% too narrow, by our tests."], "caution": "The crystal's structure or ground state is in some doubt; see the notes after the results.", "structure": {"cell": {"a": 6.45, "b": 6.467, "c": 12.095, "alpha": 101.11, "beta": 99.47, "gamma": 103.97}, "sites": [["Rb", "2i", 0.1702, 0.4361, 0.3466], ["Rb", "2i", 0.2118, 0.8907, 0.0778], ["Sb", "2i", 0.2843, 0.9877, 0.5868], ["Sb", "2i", 0.3051, 0.4161, 0.8463], ["S", "2i", 0.2611, 0.0235, 0.8179], ["S", "2i", 0.2915, 0.3754, 0.6239], ["S", "2i", 0.3056, 0.4226, 0.0922], ["S", "2i", 0.3285, 0.983, 0.3665]], "relaxed_in": "r²SCAN+rVV10", "starting_structure": "a calculated one from the Materials Project"}, "values": {"filled_shells": {"Rb 4p": {"electrons_per_atom": 6.0, "centre_eV": -10.15, "lower_mark_eV": -10.3, "upper_mark_eV": -10.0}, "Sb 5s": {"electrons_per_atom": 1.8, "centre_eV": -8.16, "lower_mark_eV": -13.4, "upper_mark_eV": -1.5}, "Sb 5p": {"electrons_per_atom": 2.5, "centre_eV": null, "lower_mark_eV": null, "upper_mark_eV": -1.1}, "S 3p": {"electrons_per_atom": 4.8, "centre_eV": -1.83, "lower_mark_eV": -4.8, "upper_mark_eV": -0.3}}, "shares_within_0.3_eV_of_the_valence_band_top_percent": {"S 3p": 77, "Sb 5p": 10, "Sb 5s": 10, "the rest": 3}, "shares_within_0.3_eV_of_the_conduction_band_bottom_percent": {"Sb 5p": 53, "S 3p": 25, "Sb 5s": 4, "the rest": 18}, "shares_of_the_highest_filled_state_percent": {"S 3p": 77, "Sb 5p": 11, "Sb 5s": 10, "the rest": 2}, "shares_of_the_lowest_empty_state_percent": {"Sb 5p": 54, "S 3p": 24, "Sb 5s": 5, "the rest": 17}}, "ground_state": {"method": "r²SCAN+rVV10", "program": "our DFT code", "energy_above_hull_meV_per_atom": 0, "magnetic_order": "none"}, "notes_on_the_results": {"notes": ["Part of Sb 5p lies far down, among the s bands, which pull its lower mark down to −11.7 eV, and can pull its centre too, which comes out at −3.83 eV, so neither is given as a value.", "The highest energy at which Rb 4p holds most of the states is −9.94 eV, and the next band begins 1.10 eV above that.", "The remaining notes are on the crystal's structure and ground state.", "Only estimates put some other structures of this formula higher, so one may still be lower. They rest partly on a stored DFT result in our DFT code's r²SCAN, shifted by a fit to the scale of our DFT code's r²SCAN+rVV10, and partly on a structure that a learned potential relaxed, and DFT didn't."]}, "run_times": {"this_property": ["Our DFT code, r²SCAN+rVV10 single point with density of states (16 atoms, 48 k-points, 405-point k-mesh for the density of states): 59 s on 16 vCPUs (AMD EPYC)."]}}